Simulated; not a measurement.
{"material": "Sc in Cu", "family": "solutes and stacking faults in copper", "design": {"metal": "Cu", "solute": "Sc"}, "subject": "A solute's effect on the intrinsic stacking fault of an fcc metal", "method": "The DFT code: r²SCAN with PAW at 420 eV and Gaussian smearing of 0.2 eV, extrapolated to none. Periodic stacks of six close-packed layers of four atoms, with and without an intrinsic fault, have their atoms relaxed in a fixed cell, on a mesh of 15×15×5 k-points, or 17×17×6 in Cu. A solute's volume comes from the stress in a cube of 108 atoms, which the learned potential PET-OMat relaxes first. It has 6×6×6 k-points, or 3×3×3 where a solute off centre leaves too little symmetry, which moved three solutes' volumes by 0.3 to 0.8 Å³. Solutes from Ti to Co, Nb to Ru and Ta to Os are given a starting spin. If PET-OMat finds that a rattle lowers any stack with the solute, all four start from its rattled minima. Those stacks, and the ones with spin in Ag or Au, have 11×11×4 k-points, or 13×13×5 in Cu. Those with Fe or Co have 9×9×3, which moved their unrelaxed slopes by under 0.2 mJ/m². They are also relaxed from four random fillings of that atom's d shell, and the lowest state counts.", "check_against_measurements": {"summary": "Six pure metals' faults were compared with the medians of electron microscopy's values (among them Cockayne 1971, Stobbs 1971, Jenkins 1972, Carter 1977, Mills 1989 and Balk 2001), and the ratio between two of them was about 30% off. Five solutes' slopes were 1.6 mJ/m² off for each at.%, against 2.7 for predicting no change: Sn in Ag (Ruff 1967), and in Cu, where ours were all steeper, Al (Carter 1977 and others), Mn (Phil. Mag. A 56, 161, 1987), Zn (Howie 1961) and Ge (J. Phys. Soc. Japan 18 Suppl. II, 118, 1963), the last two being single alloys of 8 to 10 at.% that we set against other studies' pure Cu. A sixth, Mg in Al (Kritzinger 1967), whose measured change is within its own error, was missed by 36. Those slopes took the pure metal as the zero. After tests in thicker stacks the third layer replaced it, and the same five are then 0.95 mJ/m² off, which is no fresh test. Differences between solutes were tested only within Cu, while nothing checks a solute in Au or the added volume.", "properties": {"slope of the stacking-fault energy": {"bar": "missed, with an error of 1.6 mJ/m² on five solutes in Cu and Ag, which is just at the bar and beats the 2.7 of predicting no change, though counting an imprecise measurement in Al would make both about 15, and the slope's zero has since been changed", "least_change_taken_as_resolved": "2.4 mJ/m² per at.%"}}}, "limits": "All is at 0 K. The solute takes the place of a metal atom and lies at random, so it doesn't gather at the fault, and whether it would dissolve or precipitate isn't tested. Each solute has six images of itself two bond lengths away in its layer, with their spins parallel. The third layer is the slope's zero, which leaves out whatever the solute does from afar, as by swelling the lattice. For six solutes in Cu, five of them picked since their third layer lay far from the pure metal's value, stacks of twelve layers gave slopes within 1.0 mJ/m² of these with their own farthest layer as the zero, and within 2.6 with the pure metal as the zero. All four slopes that were checked in Cu were 0.4 to 1.2 mJ/m² too negative, so the sign of a slope smaller than that is unsure. Lower states are sought only in the stacks with Fe or Co, from four other starts, which may miss one. Any other cell with spin starts from one state.", "values": [{"property": "volume that one dissolved atom adds", "value": 9.337, "unit": "Å³"}, {"property": "stacking-fault energy of the pure metal", "value": 51.074, "unit": "mJ/m²"}, {"property": "slope of the stacking-fault energy", "value": -2.167, "unit": "mJ/m² per at.%"}], "report": "Cu is fcc here, with a = 3.577 Å and a bulk modulus of 163 GPa.\nIn the grain, Sc (in place of one Cu, 12 neighbours at 2.62 Å and the next at 3.56) changes the volume by +9.34 Å³, or +82% of one Cu atom's. The learned potential PET-OMat relaxed that cell, and r²SCAN relaxed it further.\nAt 0 K, the intrinsic stacking fault of pure Cu costs 51.1 mJ/m². With Sc as a quarter of the first, second or third layer from the fault, it costs 21.0, 29.3 or 38.7. In so thin a stack the solute's images can shift all three alike, so the third is taken as the zero. A random solution has the first two's differences from it on both sides of the fault, so each at.% changes the fault's energy by -2.17 mJ/m².", "cells": [{"cell": "clean grain", "dft_version": "0.2.0", "k_mesh": [6, 6, 6], "energy_eV": -716173.368090774, "stress_GPa": [[-0.0239, 0.0, -0.0], [0.0, -0.0239, -0.0], [-0.0, -0.0, -0.0239]], "total_site_moment_bohr_magnetons": 0.0, "start_made_by": "the ideal lattice", "start_angstrom": {"symbols": ["Cu", "Cu", "Cu", "Cu", "Cu", "Cu", "Cu", "Cu", "Cu", "Cu", "Cu", "Cu", "Cu", "Cu", "Cu", "Cu", "Cu", "Cu", "Cu", "Cu", "Cu", "Cu", "Cu", "Cu", "Cu", "Cu", "Cu", "Cu", "Cu", "Cu", "Cu", "Cu", "Cu", "Cu", "Cu", "Cu", "Cu", "Cu", "Cu", "Cu", "Cu", "Cu", "Cu", "Cu", "Cu", "Cu", "Cu", "Cu", "Cu", "Cu", "Cu", "Cu", "Cu", "Cu", "Cu", "Cu", "Cu", "Cu", "Cu", "Cu", "Cu", "Cu", "Cu", "Cu", "Cu", "Cu", "Cu", "Cu", "Cu", "Cu", "Cu", "Cu", "Cu", "Cu", "Cu", "Cu", "Cu", "Cu", "Cu", "Cu", "Cu", "Cu", "Cu", "Cu", "Cu", "Cu", "Cu", "Cu", "Cu", "Cu", "Cu", "Cu", "Cu", "Cu", "Cu", "Cu", "Cu", "Cu", "Cu", "Cu", "Cu", "Cu", "Cu", "Cu", "Cu", "Cu", "Cu", "Cu"], "cell": [[10.7304, 0.0, 0.0], [0.0, 10.7304, 0.0], [0.0, 0.0, 10.7304]], "positions": [[0.0, 0.0, 0.0], [0.0, 1.7884, 1.7884], [1.7884, 0.0, 1.7884], [1.7884, 1.7884, 0.0], [0.0, 0.0, 3.5768], [0.0, 1.7884, 5.3652], [1.7884, 0.0, 5.3652], [1.7884, 1.7884, 3.5768], [0.0, 0.0, 7.1536], [0.0, 1.7884, 8.942], [1.7884, 0.0, 8.942], [1.7884, 1.7884, 7.1536], [0.0, 3.5768, 0.0], [0.0, 5.3652, 1.7884], [1.7884, 3.5768, 1.7884], [1.7884, 5.3652, 0.0], [0.0, 3.5768, 3.5768], [0.0, 5.3652, 5.3652], [1.7884, 3.5768, 5.3652], [1.7884, 5.3652, 3.5768], [0.0, 3.5768, 7.1536], [0.0, 5.3652, 8.942], [1.7884, 3.5768, 8.942], [1.7884, 5.3652, 7.1536], [0.0, 7.1536, 0.0], [0.0, 8.942, 1.7884], [1.7884, 7.1536, 1.7884], [1.7884, 8.942, 0.0], [0.0, 7.1536, 3.5768], [0.0, 8.942, 5.3652], [1.7884, 7.1536, 5.3652], [1.7884, 8.942, 3.5768], [0.0, 7.1536, 7.1536], [0.0, 8.942, 8.942], [1.7884, 7.1536, 8.942], [1.7884, 8.942, 7.1536], [3.5768, 0.0, 0.0], [3.5768, 1.7884, 1.7884], [5.3652, 0.0, 1.7884], [5.3652, 1.7884, 0.0], [3.5768, 0.0, 3.5768], [3.5768, 1.7884, 5.3652], [5.3652, 0.0, 5.3652], [5.3652, 1.7884, 3.5768], [3.5768, 0.0, 7.1536], [3.5768, 1.7884, 8.942], [5.3652, 0.0, 8.942], [5.3652, 1.7884, 7.1536], [3.5768, 3.5768, 0.0], [3.5768, 5.3652, 1.7884], [5.3652, 3.5768, 1.7884], [5.3652, 5.3652, 0.0], [3.5768, 3.5768, 3.5768], [3.5768, 5.3652, 5.3652], [5.3652, 3.5768, 5.3652], [5.3652, 5.3652, 3.5768], [3.5768, 3.5768, 7.1536], [3.5768, 5.3652, 8.942], [5.3652, 3.5768, 8.942], [5.3652, 5.3652, 7.1536], [3.5768, 7.1536, 0.0], [3.5768, 8.942, 1.7884], [5.3652, 7.1536, 1.7884], [5.3652, 8.942, 0.0], [3.5768, 7.1536, 3.5768], [3.5768, 8.942, 5.3652], [5.3652, 7.1536, 5.3652], [5.3652, 8.942, 3.5768], [3.5768, 7.1536, 7.1536], [3.5768, 8.942, 8.942], [5.3652, 7.1536, 8.942], [5.3652, 8.942, 7.1536], [7.1536, 0.0, 0.0], [7.1536, 1.7884, 1.7884], [8.942, 0.0, 1.7884], [8.942, 1.7884, 0.0], [7.1536, 0.0, 3.5768], [7.1536, 1.7884, 5.3652], [8.942, 0.0, 5.3652], [8.942, 1.7884, 3.5768], [7.1536, 0.0, 7.1536], [7.1536, 1.7884, 8.942], [8.942, 0.0, 8.942], [8.942, 1.7884, 7.1536], [7.1536, 3.5768, 0.0], [7.1536, 5.3652, 1.7884], [8.942, 3.5768, 1.7884], [8.942, 5.3652, 0.0], [7.1536, 3.5768, 3.5768], [7.1536, 5.3652, 5.3652], [8.942, 3.5768, 5.3652], [8.942, 5.3652, 3.5768], [7.1536, 3.5768, 7.1536], [7.1536, 5.3652, 8.942], [8.942, 3.5768, 8.942], [8.942, 5.3652, 7.1536], [7.1536, 7.1536, 0.0], [7.1536, 8.942, 1.7884], [8.942, 7.1536, 1.7884], [8.942, 8.942, 0.0], [7.1536, 7.1536, 3.5768], [7.1536, 8.942, 5.3652], [8.942, 7.1536, 5.3652], [8.942, 8.942, 3.5768], [7.1536, 7.1536, 7.1536], [7.1536, 8.942, 8.942], [8.942, 7.1536, 8.942], [8.942, 8.942, 7.1536]]}, "relaxed_by_dft_angstrom": {"symbols": ["Cu", "Cu", "Cu", "Cu", "Cu", "Cu", "Cu", "Cu", "Cu", "Cu", "Cu", "Cu", "Cu", "Cu", "Cu", "Cu", "Cu", "Cu", "Cu", "Cu", "Cu", "Cu", "Cu", "Cu", "Cu", "Cu", "Cu", "Cu", "Cu", "Cu", "Cu", "Cu", "Cu", "Cu", "Cu", "Cu", "Cu", "Cu", "Cu", "Cu", "Cu", "Cu", "Cu", "Cu", "Cu", "Cu", "Cu", "Cu", "Cu", "Cu", "Cu", "Cu", "Cu", "Cu", "Cu", "Cu", "Cu", "Cu", "Cu", "Cu", "Cu", "Cu", "Cu", "Cu", "Cu", "Cu", "Cu", "Cu", "Cu", "Cu", "Cu", "Cu", "Cu", "Cu", "Cu", "Cu", "Cu", "Cu", "Cu", "Cu", "Cu", "Cu", "Cu", "Cu", "Cu", "Cu", "Cu", "Cu", "Cu", "Cu", "Cu", "Cu", "Cu", "Cu", "Cu", "Cu", "Cu", "Cu", "Cu", "Cu", "Cu", "Cu", "Cu", "Cu", "Cu", "Cu", "Cu", "Cu"], "cell": [[10.7304, 0.0, 0.0], [0.0, 10.7304, 0.0], [0.0, 0.0, 10.7304]], "positions": [[-0.0, -0.0, -0.0], [-0.0, 1.7884, 1.7884], [1.7884, -0.0, 1.7884], [1.7884, 1.7884, -0.0], [-0.0, -0.0, 3.5768], [-0.0, 1.7884, 5.3652], [1.7884, -0.0, 5.3652], [1.7884, 1.7884, 3.5768], [-0.0, -0.0, 7.1536], [-0.0, 1.7884, 8.942], [1.7884, -0.0, 8.942], [1.7884, 1.7884, 7.1536], [-0.0, 3.5768, -0.0], [-0.0, 5.3652, 1.7884], [1.7884, 3.5768, 1.7884], [1.7884, 5.3652, -0.0], [-0.0, 3.5768, 3.5768], [-0.0, 5.3652, 5.3652], [1.7884, 3.5768, 5.3652], [1.7884, 5.3652, 3.5768], [-0.0, 3.5768, 7.1536], [-0.0, 5.3652, 8.942], [1.7884, 3.5768, 8.942], [1.7884, 5.3652, 7.1536], [-0.0, 7.1536, -0.0], [-0.0, 8.942, 1.7884], [1.7884, 7.1536, 1.7884], [1.7884, 8.942, -0.0], [-0.0, 7.1536, 3.5768], [-0.0, 8.942, 5.3652], [1.7884, 7.1536, 5.3652], [1.7884, 8.942, 3.5768], [-0.0, 7.1536, 7.1536], [-0.0, 8.942, 8.942], [1.7884, 7.1536, 8.942], [1.7884, 8.942, 7.1536], [3.5768, -0.0, -0.0], [3.5768, 1.7884, 1.7884], [5.3652, -0.0, 1.7884], [5.3652, 1.7884, -0.0], [3.5768, -0.0, 3.5768], [3.5768, 1.7884, 5.3652], [5.3652, -0.0, 5.3652], [5.3652, 1.7884, 3.5768], [3.5768, -0.0, 7.1536], [3.5768, 1.7884, 8.942], [5.3652, -0.0, 8.942], [5.3652, 1.7884, 7.1536], [3.5768, 3.5768, -0.0], [3.5768, 5.3652, 1.7884], [5.3652, 3.5768, 1.7884], [5.3652, 5.3652, -0.0], [3.5768, 3.5768, 3.5768], [3.5768, 5.3652, 5.3652], [5.3652, 3.5768, 5.3652], [5.3652, 5.3652, 3.5768], [3.5768, 3.5768, 7.1536], [3.5768, 5.3652, 8.942], [5.3652, 3.5768, 8.942], [5.3652, 5.3652, 7.1536], [3.5768, 7.1536, -0.0], [3.5768, 8.942, 1.7884], [5.3652, 7.1536, 1.7884], [5.3652, 8.942, -0.0], [3.5768, 7.1536, 3.5768], [3.5768, 8.942, 5.3652], [5.3652, 7.1536, 5.3652], [5.3652, 8.942, 3.5768], [3.5768, 7.1536, 7.1536], [3.5768, 8.942, 8.942], [5.3652, 7.1536, 8.942], [5.3652, 8.942, 7.1536], [7.1536, -0.0, -0.0], [7.1536, 1.7884, 1.7884], [8.942, -0.0, 1.7884], [8.942, 1.7884, -0.0], [7.1536, -0.0, 3.5768], [7.1536, 1.7884, 5.3652], [8.942, -0.0, 5.3652], [8.942, 1.7884, 3.5768], [7.1536, -0.0, 7.1536], [7.1536, 1.7884, 8.942], [8.942, -0.0, 8.942], [8.942, 1.7884, 7.1536], [7.1536, 3.5768, -0.0], [7.1536, 5.3652, 1.7884], [8.942, 3.5768, 1.7884], [8.942, 5.3652, -0.0], [7.1536, 3.5768, 3.5768], [7.1536, 5.3652, 5.3652], [8.942, 3.5768, 5.3652], [8.942, 5.3652, 3.5768], [7.1536, 3.5768, 7.1536], [7.1536, 5.3652, 8.942], [8.942, 3.5768, 8.942], [8.942, 5.3652, 7.1536], [7.1536, 7.1536, -0.0], [7.1536, 8.942, 1.7884], [8.942, 7.1536, 1.7884], [8.942, 8.942, -0.0], [7.1536, 7.1536, 3.5768], [7.1536, 8.942, 5.3652], [8.942, 7.1536, 5.3652], [8.942, 8.942, 3.5768], [7.1536, 7.1536, 7.1536], [7.1536, 8.942, 8.942], [8.942, 7.1536, 8.942], [8.942, 8.942, 7.1536]]}}, {"cell": "grain with one Sc", "site": "in place of one Cu, 12 neighbours at 2.62 Å and the next at 3.56", "energy_from_the_grain_eV": 0.0, "k_mesh": [6, 6, 6], "energy_eV": -711682.8877715579, "stress_GPa": [[-1.2572, -0.0, -0.0], [-0.0, -1.2572, 0.0], [-0.0, 0.0, -1.2572]], "total_site_moment_bohr_magnetons": 0.0, "start_made_by": "relaxation in the learned potential PET-OMat", "start_angstrom": {"symbols": ["Sc", "Cu", "Cu", "Cu", "Cu", "Cu", "Cu", "Cu", "Cu", "Cu", "Cu", "Cu", "Cu", "Cu", "Cu", "Cu", "Cu", "Cu", "Cu", "Cu", "Cu", "Cu", "Cu", "Cu", "Cu", "Cu", "Cu", "Cu", "Cu", "Cu", "Cu", "Cu", "Cu", "Cu", "Cu", "Cu", "Cu", "Cu", "Cu", "Cu", "Cu", "Cu", "Cu", "Cu", "Cu", "Cu", "Cu", "Cu", "Cu", "Cu", "Cu", "Cu", "Cu", "Cu", "Cu", "Cu", "Cu", "Cu", "Cu", "Cu", "Cu", "Cu", "Cu", "Cu", "Cu", "Cu", "Cu", "Cu", "Cu", "Cu", "Cu", "Cu", "Cu", "Cu", "Cu", "Cu", "Cu", "Cu", "Cu", "Cu", "Cu", "Cu", "Cu", "Cu", "Cu", "Cu", "Cu", "Cu", "Cu", "Cu", "Cu", "Cu", "Cu", "Cu", "Cu", "Cu", "Cu", "Cu", "Cu", "Cu", "Cu", "Cu", "Cu", "Cu", "Cu", "Cu", "Cu", "Cu"], "cell": [[10.7304, 0.0, 0.0], [0.0, 10.7304, 0.0], [0.0, 0.0, 10.7304]], "positions": [[0.001141, 0.002503, 0.005775], [0.001141, 1.84689, 1.850162], [1.845528, 0.002503, 1.850162], [1.845528, 1.84689, 0.005775], [0.001141, 0.002503, 3.56945], [0.001141, 1.788676, 5.370975], [1.787314, 0.002503, 5.370975], [1.799278, 1.800639, 3.596579], [0.001141, 0.002503, 7.1725], [0.001141, 1.84689, 8.891788], [1.845528, 0.002503, 8.891788], [1.799278, 1.800639, 7.145371], [0.001141, 3.566178, 0.005775], [0.001141, 5.367703, 1.791948], [1.799278, 3.593307, 1.803912], [1.787314, 5.367703, 0.005775], [0.001141, 3.604592, 3.607864], [0.001141, 5.367703, 5.370975], [1.795351, 3.583756, 5.370975], [1.795351, 5.367703, 3.587028], [0.001141, 3.604592, 7.134086], [0.001141, 5.367703, 8.950002], [1.799278, 3.593307, 8.938039], [1.795351, 5.367703, 7.154922], [0.001141, 7.169228, 0.005775], [0.001141, 8.888516, 1.850162], [1.799278, 7.142099, 1.803912], [1.845528, 8.888516, 0.005775], [0.001141, 7.130814, 3.607864], [0.001141, 8.94673, 5.370975], [1.795351, 7.15165, 5.370975], [1.799278, 8.934767, 3.596579], [0.001141, 7.130814, 7.134086], [0.001141, 8.888516, 8.891788], [1.799278, 7.142099, 8.938039], [1.799278, 8.934767, 7.145371], [3.564817, 0.002503, 0.005775], [3.591946, 1.800639, 1.803912], [5.366341, 0.002503, 1.791948], [5.366341, 1.788676, 0.005775], [3.603231, 0.002503, 3.607864], [3.582394, 1.796712, 5.370975], [5.366341, 0.002503, 5.370975], [5.366341, 1.796712, 3.587028], [3.603231, 0.002503, 7.134086], [3.591946, 1.800639, 8.938039], [5.366341, 0.002503, 8.950002], [5.366341, 1.796712, 7.154922], [3.603231, 3.604592, 0.005775], [3.582394, 5.367703, 1.799984], [5.366341, 3.583756, 1.799984], [5.366341, 5.367703, 0.005775], [3.58295, 3.584311, 3.587583], [3.581951, 5.367703, 5.370975], [5.366341, 3.583312, 5.370975], [5.366341, 5.367703, 3.586584], [3.58295, 3.584311, 7.154367], [3.582394, 5.367703, 8.941966], [5.366341, 3.583756, 8.941966], [5.366341, 5.367703, 7.155366], [3.603231, 7.130814, 0.005775], [3.591946, 8.934767, 1.803912], [5.366341, 7.15165, 1.799984], [5.366341, 8.94673, 0.005775], [3.58295, 7.151095, 3.587583], [3.582394, 8.938694, 5.370975], [5.366341, 7.152094, 5.370975], [5.366341, 8.938694, 3.587028], [3.58295, 7.151095, 7.154367], [3.591946, 8.934767, 8.938039], [5.366341, 7.15165, 8.941966], [5.366341, 8.938694, 7.154922], [7.167866, 0.002503, 0.005775], [7.140737, 1.800639, 1.803912], [8.887155, 0.002503, 1.850162], [8.887155, 1.84689, 0.005775], [7.129452, 0.002503, 3.607864], [7.150289, 1.796712, 5.370975], [8.945368, 0.002503, 5.370975], [8.933405, 1.800639, 3.596579], [7.129452, 0.002503, 7.134086], [7.140737, 1.800639, 8.938039], [8.887155, 0.002503, 8.891788], [8.933405, 1.800639, 7.145371], [7.129452, 3.604592, 0.005775], [7.150289, 5.367703, 1.799984], [8.933405, 3.593307, 1.803912], [8.945368, 5.367703, 0.005775], [7.149733, 3.584311, 3.587583], [7.150732, 5.367703, 5.370975], [8.937332, 3.583756, 5.370975], [8.937332, 5.367703, 3.587028], [7.149733, 3.584311, 7.154367], [7.150289, 5.367703, 8.941966], [8.933405, 3.593307, 8.938039], [8.937332, 5.367703, 7.154922], [7.129452, 7.130814, 0.005775], [7.140737, 8.934767, 1.803912], [8.933405, 7.142099, 1.803912], [8.887155, 8.888516, 0.005775], [7.149733, 7.151095, 3.587583], [7.150289, 8.938694, 5.370975], [8.937332, 7.15165, 5.370975], [8.933405, 8.934767, 3.596579], [7.149733, 7.151095, 7.154367], [7.140737, 8.934767, 8.938039], [8.933405, 7.142099, 8.938039], [8.933405, 8.934767, 7.145371]]}, "relaxed_by_dft_angstrom": {"symbols": ["Sc", "Cu", "Cu", "Cu", "Cu", "Cu", "Cu", "Cu", "Cu", "Cu", "Cu", "Cu", "Cu", "Cu", "Cu", "Cu", "Cu", "Cu", "Cu", "Cu", "Cu", "Cu", "Cu", "Cu", "Cu", "Cu", "Cu", "Cu", "Cu", "Cu", "Cu", "Cu", "Cu", "Cu", "Cu", "Cu", "Cu", "Cu", "Cu", "Cu", "Cu", "Cu", "Cu", "Cu", "Cu", "Cu", "Cu", "Cu", "Cu", "Cu", "Cu", "Cu", "Cu", "Cu", "Cu", "Cu", "Cu", "Cu", "Cu", "Cu", "Cu", "Cu", "Cu", "Cu", "Cu", "Cu", "Cu", "Cu", "Cu", "Cu", "Cu", "Cu", "Cu", "Cu", "Cu", "Cu", "Cu", "Cu", "Cu", "Cu", "Cu", "Cu", "Cu", "Cu", "Cu", "Cu", "Cu", "Cu", "Cu", "Cu", "Cu", "Cu", "Cu", "Cu", "Cu", "Cu", "Cu", "Cu", "Cu", "Cu", "Cu", "Cu", "Cu", "Cu", "Cu", "Cu", "Cu", "Cu"], "cell": [[10.7304, 0.0, 0.0], [0.0, 10.7304, 0.0], [0.0, 0.0, 10.7304]], "positions": [[0.001141, 0.002503, 0.005775], [0.001141, 1.852099, 1.855371], [1.850737, 0.002503, 1.855371], [1.850737, 1.852099, 0.005775], [0.001141, 0.002503, 3.567865], [0.001141, 1.788063, 5.370975], [1.786701, 0.002503, 5.370975], [1.800259, 1.80162, 3.597947], [0.001141, 0.002503, 7.174085], [0.001141, 1.852099, 8.886579], [1.850737, 0.002503, 8.886579], [1.800259, 1.80162, 7.144003], [0.001141, 3.564593, 0.005775], [0.001141, 5.367703, 1.791335], [1.800259, 3.594675, 1.804892], [1.786701, 5.367703, 0.005775], [0.001141, 3.605265, 3.608537], [0.001141, 5.367703, 5.370975], [1.795576, 3.584744, 5.370975], [1.795576, 5.367703, 3.588016], [0.001141, 3.605265, 7.133413], [0.001141, 5.367703, 8.950616], [1.800259, 3.594675, 8.937058], [1.795576, 5.367703, 7.153934], [0.001141, 7.170813, 0.005775], [0.001141, 8.883307, 1.855371], [1.800259, 7.140731, 1.804892], [1.850737, 8.883307, 0.005775], [0.001141, 7.130141, 3.608537], [0.001141, 8.947343, 5.370975], [1.795576, 7.150662, 5.370975], [1.800259, 8.933786, 3.597947], [0.001141, 7.130141, 7.133413], [0.001141, 8.883307, 8.886579], [1.800259, 7.140731, 8.937058], [1.800259, 8.933786, 7.144003], [3.563231, 0.002503, 0.005775], [3.593313, 1.80162, 1.804892], [5.366341, 0.002503, 1.791335], [5.366341, 1.788063, 0.005775], [3.603904, 0.002503, 3.608537], [3.583383, 1.796938, 5.370975], [5.366341, 0.002503, 5.370975], [5.366341, 1.796938, 3.588016], [3.603904, 0.002503, 7.133413], [3.593313, 1.80162, 8.937058], [5.366341, 0.002503, 8.950616], [5.366341, 1.796938, 7.153934], [3.603904, 3.605265, 0.005775], [3.583383, 5.367703, 1.80021], [5.366341, 3.584744, 1.80021], [5.366341, 5.367703, 0.005775], [3.583417, 3.584779, 3.588051], [3.582532, 5.367703, 5.370975], [5.366341, 3.583893, 5.370975], [5.366341, 5.367703, 3.587166], [3.583417, 3.584779, 7.153899], [3.583383, 5.367703, 8.94174], [5.366341, 3.584744, 8.94174], [5.366341, 5.367703, 7.154785], [3.603904, 7.130141, 0.005775], [3.593313, 8.933786, 1.804892], [5.366341, 7.150662, 1.80021], [5.366341, 8.947343, 0.005775], [3.583417, 7.150627, 3.588051], [3.583383, 8.938468, 5.370975], [5.366341, 7.151513, 5.370975], [5.366341, 8.938468, 3.588016], [3.583417, 7.150627, 7.153899], [3.593313, 8.933786, 8.937058], [5.366341, 7.150662, 8.94174], [5.366341, 8.938468, 7.153934], [7.169452, 0.002503, 0.005775], [7.139369, 1.80162, 1.804892], [8.881946, 0.002503, 1.855371], [8.881946, 1.852099, 0.005775], [7.128779, 0.002503, 3.608537], [7.1493, 1.796938, 5.370975], [8.945982, 0.002503, 5.370975], [8.932424, 1.80162, 3.597947], [7.128779, 0.002503, 7.133413], [7.139369, 1.80162, 8.937058], [8.881946, 0.002503, 8.886579], [8.932424, 1.80162, 7.144003], [7.128779, 3.605265, 0.005775], [7.1493, 5.367703, 1.80021], [8.932424, 3.594675, 1.804892], [8.945982, 5.367703, 0.005775], [7.149265, 3.584779, 3.588051], [7.150151, 5.367703, 5.370975], [8.937107, 3.584744, 5.370975], [8.937107, 5.367703, 3.588016], [7.149265, 3.584779, 7.153899], [7.1493, 5.367703, 8.94174], [8.932424, 3.594675, 8.937058], [8.937107, 5.367703, 7.153934], [7.128779, 7.130141, 0.005775], [7.139369, 8.933786, 1.804892], [8.932424, 7.140731, 1.804892], [8.881946, 8.883307, 0.005775], [7.149265, 7.150627, 3.588051], [7.1493, 8.938468, 5.370975], [8.937107, 7.150662, 5.370975], [8.932424, 8.933786, 3.597947], [7.149265, 7.150627, 7.153899], [7.139369, 8.933786, 8.937058], [8.932424, 7.140731, 8.937058], [8.932424, 8.933786, 7.144003]]}}, {"cell": "close-packed stack, pure, with no fault", "dft_version": "0.2.0", "k_mesh": [17, 17, 6], "energy_eV": -159149.63501118048, "stress_GPa": [[0.0188, -0.0, 0.0], [-0.0, 0.0188, -0.0], [0.0, -0.0, -0.026]], "total_site_moment_bohr_magnetons": 0.0, "start_made_by": "the ideal lattice", "start_angstrom": {"symbols": ["Cu", "Cu", "Cu", "Cu", "Cu", "Cu", "Cu", "Cu", "Cu", "Cu", "Cu", "Cu", "Cu", "Cu", "Cu", "Cu", "Cu", "Cu", "Cu", "Cu", "Cu", "Cu", "Cu", "Cu"], "cell": [[5.058642, -0.0, 0.0], [2.529321, 4.380912, 0.0], [0.0, -0.0, 12.391091]], "positions": [[0.0, 0.0, 0.0], [1.26466, 2.190456, 0.0], [2.529321, -0.0, 0.0], [3.793981, 2.190456, 0.0], [1.26466, 0.730152, 2.065182], [2.529321, 2.920608, 2.065182], [3.793981, 0.730152, 2.065182], [5.058642, 2.920608, 2.065182], [2.529321, 1.460304, 4.130364], [3.793981, 3.65076, 4.130364], [5.058642, 1.460304, 4.130364], [6.323302, 3.65076, 4.130364], [3.793981, 2.190456, 6.195546], [2.529321, -0.0, 6.195546], [1.26466, 2.190456, 6.195546], [0.0, -0.0, 6.195546], [5.058642, 2.920608, 8.260728], [3.793981, 0.730152, 8.260728], [2.529321, 2.920608, 8.260728], [1.26466, 0.730152, 8.260728], [6.323302, 3.65076, 10.32591], [5.058642, 1.460304, 10.32591], [3.793981, 3.65076, 10.32591], [2.529321, 1.460304, 10.32591]]}, "relaxed_by_dft_angstrom": {"symbols": ["Cu", "Cu", "Cu", "Cu", "Cu", "Cu", "Cu", "Cu", "Cu", "Cu", "Cu", "Cu", "Cu", "Cu", "Cu", "Cu", "Cu", "Cu", "Cu", "Cu", "Cu", "Cu", "Cu", "Cu"], "cell": [[5.058642, 0.0, 0.0], [2.529321, 4.380912, 0.0], [0.0, 0.0, 12.391091]], "positions": [[-0.0, -0.0, 0.0], [1.26466, 2.190456, 0.0], [2.529321, -0.0, 0.0], [3.793981, 2.190456, 0.0], [1.26466, 0.730152, 2.065182], [2.529321, 2.920608, 2.065182], [3.793981, 0.730152, 2.065182], [5.058642, 2.920608, 2.065182], [2.529321, 1.460304, 4.130364], [3.793981, 3.65076, 4.130364], [5.058642, 1.460304, 4.130364], [6.323302, 3.65076, 4.130364], [3.793981, 2.190456, 6.195546], [2.529321, -0.0, 6.195546], [1.26466, 2.190456, 6.195546], [-0.0, -0.0, 6.195546], [5.058642, 2.920608, 8.260728], [3.793981, 0.730152, 8.260728], [2.529321, 2.920608, 8.260728], [1.26466, 0.730152, 8.260728], [6.323302, 3.65076, 10.32591], [5.058642, 1.460304, 10.32591], [3.793981, 3.65076, 10.32591], [2.529321, 1.460304, 10.32591]]}}, {"cell": "close-packed stack, pure, with a fault", "dft_version": "0.2.0", "k_mesh": [17, 17, 6], "energy_eV": -159149.56436518327, "stress_GPa": [[0.0863, -0.001, 0.0045], [-0.001, 0.0851, -0.0026], [0.0045, -0.0026, -0.3107]], "total_site_moment_bohr_magnetons": 0.0, "start_made_by": "the ideal lattice", "start_angstrom": {"symbols": ["Cu", "Cu", "Cu", "Cu", "Cu", "Cu", "Cu", "Cu", "Cu", "Cu", "Cu", "Cu", "Cu", "Cu", "Cu", "Cu", "Cu", "Cu", "Cu", "Cu", "Cu", "Cu", "Cu", "Cu"], "cell": [[5.058642, -0.0, 0.0], [2.529321, 4.380912, 0.0], [-1.26466, 0.730152, 12.391091]], "positions": [[0.0, 0.0, 0.0], [1.26466, 2.190456, 0.0], [2.529321, -0.0, 0.0], [3.793981, 2.190456, 0.0], [1.26466, 0.730152, 2.065182], [2.529321, 2.920608, 2.065182], [3.793981, 0.730152, 2.065182], [5.058642, 2.920608, 2.065182], [2.529321, 1.460304, 4.130364], [3.793981, 3.65076, 4.130364], [5.058642, 1.460304, 4.130364], [6.323302, 3.65076, 4.130364], [3.793981, 2.190456, 6.195546], [5.058642, 4.380912, 6.195546], [1.26466, 2.190456, 6.195546], [2.529321, 4.380912, 6.195546], [5.058642, 2.920608, 8.260728], [3.793981, 0.730152, 8.260728], [2.529321, 2.920608, 8.260728], [1.26466, 0.730152, 8.260728], [1.26466, 3.65076, 10.32591], [0.0, 1.460304, 10.32591], [3.793981, 3.65076, 10.32591], [2.529321, 1.460304, 10.32591]]}, "relaxed_by_dft_angstrom": {"symbols": ["Cu", "Cu", "Cu", "Cu", "Cu", "Cu", "Cu", "Cu", "Cu", "Cu", "Cu", "Cu", "Cu", "Cu", "Cu", "Cu", "Cu", "Cu", "Cu", "Cu", "Cu", "Cu", "Cu", "Cu"], "cell": [[5.058642, 0.0, 0.0], [2.529321, 4.380912, 0.0], [-1.26466, 0.730152, 12.391091]], "positions": [[2.9e-05, -1.7e-05, 0.003569], [1.264689, 2.190439, 0.003569], [2.52935, -1.7e-05, 0.003569], [3.79401, 2.190439, 0.003569], [1.264682, 0.730139, 2.069665], [2.529342, 2.920595, 2.069665], [3.794003, 0.730139, 2.069665], [5.058663, 2.920595, 2.069665], [2.52933, 1.460299, 4.131481], [3.793991, 3.650755, 4.131481], [5.058651, 1.460299, 4.131481], [6.323312, 3.650755, 4.131481], [3.793972, 2.190461, 6.194429], [5.058632, 4.380917, 6.194429], [1.264651, 2.190461, 6.194429], [2.529311, 4.380917, 6.194429], [5.05862, 2.920621, 8.256245], [3.79396, 0.730165, 8.256245], [2.529299, 2.920621, 8.256245], [1.264639, 0.730165, 8.256245], [1.264631, 3.650777, 10.322341], [-2.9e-05, 1.460321, 10.322341], [3.793952, 3.650777, 10.322341], [2.529292, 1.460321, 10.322341]]}}, {"cell": "close-packed stack, one Sc, with no fault", "k_mesh": [17, 17, 6], "energy_eV": -154658.82979530643, "stress_GPa": [[-0.2084, -0.0, -0.0], [-0.0, -0.2084, -0.0], [-0.0, -0.0, 0.0759]], "total_site_moment_bohr_magnetons": 0.0, "start_made_by": "the ideal lattice", "start_angstrom": {"symbols": ["Sc", "Cu", "Cu", "Cu", "Cu", "Cu", "Cu", "Cu", "Cu", "Cu", "Cu", "Cu", "Cu", "Cu", "Cu", "Cu", "Cu", "Cu", "Cu", "Cu", "Cu", "Cu", "Cu", "Cu"], "cell": [[5.11521, -0.0, 0.0], [2.557605, 4.429902, 0.0], [0.0, 0.0, 12.529656]], "positions": [[0.0, 0.0, 0.0], [1.278803, 2.214951, 0.0], [2.557605, -0.0, 0.0], [3.836408, 2.214951, 0.0], [1.278803, 0.738317, 2.088276], [2.557605, 2.953268, 2.088276], [3.836408, 0.738317, 2.088276], [5.11521, 2.953268, 2.088276], [2.557605, 1.476634, 4.176552], [3.836408, 3.691585, 4.176552], [5.11521, 1.476634, 4.176552], [6.394013, 3.691585, 4.176552], [3.836408, 2.214951, 6.264828], [2.557605, 0.0, 6.264828], [1.278803, 2.214951, 6.264828], [0.0, 0.0, 6.264828], [5.11521, 2.953268, 8.353104], [3.836408, 0.738317, 8.353104], [2.557605, 2.953268, 8.353104], [1.278803, 0.738317, 8.353104], [6.394013, 3.691585, 10.44138], [5.11521, 1.476634, 10.44138], [3.836408, 3.691585, 10.44138], [2.557605, 1.476634, 10.44138]]}, "relaxed_by_dft_angstrom": {"symbols": ["Sc", "Cu", "Cu", "Cu", "Cu", "Cu", "Cu", "Cu", "Cu", "Cu", "Cu", "Cu", "Cu", "Cu", "Cu", "Cu", "Cu", "Cu", "Cu", "Cu", "Cu", "Cu", "Cu", "Cu"], "cell": [[5.11521, 0.0, 0.0], [2.557605, 4.429902, 0.0], [0.0, 0.0, 12.529656]], "positions": [[0.0, -0.0, 0.0], [1.278803, 2.214951, 0.0], [2.557605, -0.0, 0.0], [3.836408, 2.214951, 0.0], [1.303143, 0.75237, 2.182251], [2.557605, 2.925162, 2.182251], [3.812068, 0.75237, 2.182251], [5.11521, 2.953268, 2.07066], [2.557605, 1.476634, 4.25348], [3.843689, 3.687381, 4.200649], [5.11521, 1.485041, 4.200649], [6.386732, 3.687381, 4.200649], [3.836408, 2.214951, 6.264828], [2.557605, -0.0, 6.264828], [1.278803, 2.214951, 6.264828], [0.0, -0.0, 6.264828], [5.11521, 2.953268, 8.276176], [3.829127, 0.742521, 8.329007], [2.557605, 2.944861, 8.329007], [1.286084, 0.742521, 8.329007], [6.369673, 3.677532, 10.347405], [5.11521, 1.50474, 10.347405], [3.860748, 3.677532, 10.347405], [2.557605, 1.476634, 10.458996]]}}, {"cell": "close-packed stack, one Sc in layer 1 from a fault", "k_mesh": [17, 17, 6], "energy_eV": -154658.80015594707, "stress_GPa": [[-0.2197, 0.0187, 0.0506], [0.0187, -0.1981, -0.0292], [0.0506, -0.0292, -0.0567]], "total_site_moment_bohr_magnetons": 0.0, "start_made_by": "the ideal lattice", "start_angstrom": {"symbols": ["Sc", "Cu", "Cu", "Cu", "Cu", "Cu", "Cu", "Cu", "Cu", "Cu", "Cu", "Cu", "Cu", "Cu", "Cu", "Cu", "Cu", "Cu", "Cu", "Cu", "Cu", "Cu", "Cu", "Cu"], "cell": [[5.11521, -0.0, 0.0], [2.557605, 4.429902, 0.0], [-1.278803, 0.738317, 12.529656]], "positions": [[0.0, 0.0, 0.0], [1.278803, 2.214951, 0.0], [2.557605, -0.0, 0.0], [3.836408, 2.214951, 0.0], [1.278803, 0.738317, 2.088276], [2.557605, 2.953268, 2.088276], [3.836408, 0.738317, 2.088276], [5.11521, 2.953268, 2.088276], [2.557605, 1.476634, 4.176552], [3.836408, 3.691585, 4.176552], [5.11521, 1.476634, 4.176552], [6.394013, 3.691585, 4.176552], [3.836408, 2.214951, 6.264828], [5.11521, 4.429902, 6.264828], [1.278803, 2.214951, 6.264828], [2.557605, 4.429902, 6.264828], [5.11521, 2.953268, 8.353104], [3.836408, 0.738317, 8.353104], [2.557605, 2.953268, 8.353104], [1.278803, 0.738317, 8.353104], [1.278803, 3.691585, 10.44138], [-0.0, 1.476634, 10.44138], [3.836408, 3.691585, 10.44138], [2.557605, 1.476634, 10.44138]]}, "relaxed_by_dft_angstrom": {"symbols": ["Sc", "Cu", "Cu", "Cu", "Cu", "Cu", "Cu", "Cu", "Cu", "Cu", "Cu", "Cu", "Cu", "Cu", "Cu", "Cu", "Cu", "Cu", "Cu", "Cu", "Cu", "Cu", "Cu", "Cu"], "cell": [[5.11521, 0.0, 0.0], [2.557605, 4.429902, 0.0], [-1.278803, 0.738317, 12.529656]], "positions": [[-0.003433, 0.001982, -0.007758], [1.295118, 2.205532, 0.00098], [2.555586, 0.01878, 0.009066], [3.819134, 2.20731, 0.009066], [1.306692, 0.750378, 2.184669], [2.561105, 2.923084, 2.184669], [3.81625, 0.749955, 2.192632], [5.118668, 2.951272, 2.061603], [2.556933, 1.477022, 4.263031], [3.846212, 3.685924, 4.199972], [5.11953, 1.486633, 4.198322], [6.387513, 3.682845, 4.198322], [3.843408, 2.216349, 6.265216], [5.1175, 4.423141, 6.265216], [1.272665, 2.218495, 6.274278], [2.55505, 4.431377, 6.252867], [5.103297, 2.960146, 8.3152], [3.833652, 0.739908, 8.323304], [2.566601, 2.959437, 8.30569], [1.277958, 0.727442, 8.30569], [1.278402, 3.663237, 10.343399], [0.02435, 1.491155, 10.343399], [3.834508, 3.692682, 10.460312], [2.526248, 1.494738, 10.347413]]}}, {"cell": "close-packed stack, one Sc in layer 2 from a fault", "k_mesh": [17, 17, 6], "energy_eV": -154658.78839525892, "stress_GPa": [[-0.2367, 0.0387, 0.0607], [0.0387, -0.192, -0.035], [0.0607, -0.035, 0.0471]], "total_site_moment_bohr_magnetons": 0.0, "start_made_by": "the ideal lattice", "start_angstrom": {"symbols": ["Cu", "Cu", "Cu", "Cu", "Sc", "Cu", "Cu", "Cu", "Cu", "Cu", "Cu", "Cu", "Cu", "Cu", "Cu", "Cu", "Cu", "Cu", "Cu", "Cu", "Cu", "Cu", "Cu", "Cu"], "cell": [[5.11521, -0.0, 0.0], [2.557605, 4.429902, 0.0], [-1.278803, 0.738317, 12.529656]], "positions": [[0.0, 0.0, 0.0], [1.278803, 2.214951, 0.0], [2.557605, -0.0, 0.0], [3.836408, 2.214951, 0.0], [1.278803, 0.738317, 2.088276], [2.557605, 2.953268, 2.088276], [3.836408, 0.738317, 2.088276], [5.11521, 2.953268, 2.088276], [2.557605, 1.476634, 4.176552], [3.836408, 3.691585, 4.176552], [5.11521, 1.476634, 4.176552], [6.394013, 3.691585, 4.176552], [3.836408, 2.214951, 6.264828], [5.11521, 4.429902, 6.264828], [1.278803, 2.214951, 6.264828], [2.557605, 4.429902, 6.264828], [5.11521, 2.953268, 8.353104], [3.836408, 0.738317, 8.353104], [2.557605, 2.953268, 8.353104], [1.278803, 0.738317, 8.353104], [1.278803, 3.691585, 10.44138], [-0.0, 1.476634, 10.44138], [3.836408, 3.691585, 10.44138], [2.557605, 1.476634, 10.44138]]}, "relaxed_by_dft_angstrom": {"symbols": ["Cu", "Cu", "Cu", "Cu", "Sc", "Cu", "Cu", "Cu", "Cu", "Cu", "Cu", "Cu", "Cu", "Cu", "Cu", "Cu", "Cu", "Cu", "Cu", "Cu", "Cu", "Cu", "Cu", "Cu"], "cell": [[5.11521, 0.0, 0.0], [2.557605, 4.429902, 0.0], [-1.278803, 0.738317, 12.529656]], "positions": [[-0.029959, -0.014104, -0.084326], [1.276038, 2.247949, -0.084326], [2.582587, -0.014423, -0.090136], [3.836192, 2.215076, 0.009425], [1.27956, 0.73788, 2.081962], [2.558674, 2.952651, 2.094625], [3.836788, 0.7394, 2.09395], [5.114462, 2.952397, 2.09395], [2.583971, 1.488771, 4.268401], [3.83908, 3.662684, 4.268401], [5.092624, 1.489674, 4.270316], [6.393815, 3.691699, 4.163373], [3.836747, 2.214755, 6.34397], [5.121519, 4.426259, 6.293798], [1.280059, 2.222652, 6.283298], [2.551564, 4.424963, 6.283298], [5.121617, 2.952668, 8.353518], [3.840131, 0.733068, 8.353518], [2.551174, 2.956981, 8.346315], [1.275049, 0.740484, 8.343938], [1.28765, 3.686477, 10.403935], [-0.001829, 1.47769, 10.417272], [3.827318, 3.685749, 10.394042], [2.558115, 1.487424, 10.394042]]}}, {"cell": "close-packed stack, one Sc in layer 3 from a fault", "k_mesh": [17, 17, 6], "energy_eV": -154658.77512053342, "stress_GPa": [[-0.1986, 0.032, 0.0518], [0.032, -0.1617, -0.0299], [0.0518, -0.0299, -0.0541]], "total_site_moment_bohr_magnetons": 0.0, "start_made_by": "the ideal lattice", "start_angstrom": {"symbols": ["Cu", "Cu", "Cu", "Cu", "Cu", "Cu", "Cu", "Cu", "Sc", "Cu", "Cu", "Cu", "Cu", "Cu", "Cu", "Cu", "Cu", "Cu", "Cu", "Cu", "Cu", "Cu", "Cu", "Cu"], "cell": [[5.11521, -0.0, 0.0], [2.557605, 4.429902, 0.0], [-1.278803, 0.738317, 12.529656]], "positions": [[0.0, 0.0, 0.0], [1.278803, 2.214951, 0.0], [2.557605, -0.0, 0.0], [3.836408, 2.214951, 0.0], [1.278803, 0.738317, 2.088276], [2.557605, 2.953268, 2.088276], [3.836408, 0.738317, 2.088276], [5.11521, 2.953268, 2.088276], [2.557605, 1.476634, 4.176552], [3.836408, 3.691585, 4.176552], [5.11521, 1.476634, 4.176552], [6.394013, 3.691585, 4.176552], [3.836408, 2.214951, 6.264828], [5.11521, 4.429902, 6.264828], [1.278803, 2.214951, 6.264828], [2.557605, 4.429902, 6.264828], [5.11521, 2.953268, 8.353104], [3.836408, 0.738317, 8.353104], [2.557605, 2.953268, 8.353104], [1.278803, 0.738317, 8.353104], [1.278803, 3.691585, 10.44138], [-0.0, 1.476634, 10.44138], [3.836408, 3.691585, 10.44138], [2.557605, 1.476634, 10.44138]]}, "relaxed_by_dft_angstrom": {"symbols": ["Cu", "Cu", "Cu", "Cu", "Cu", "Cu", "Cu", "Cu", "Sc", "Cu", "Cu", "Cu", "Cu", "Cu", "Cu", "Cu", "Cu", "Cu", "Cu", "Cu", "Cu", "Cu", "Cu", "Cu"], "cell": [[5.11521, 0.0, 0.0], [2.557605, 4.429902, 0.0], [-1.278803, 0.738317, 12.529656]], "positions": [[-0.000735, 0.000425, -0.078136], [1.273942, 2.217757, -0.023217], [2.557232, -0.006119, -0.015993], [3.84152, 2.218334, -0.015993], [1.251465, 0.725222, 2.001137], [2.555277, 2.983491, 2.001137], [3.860113, 0.724631, 1.998742], [5.115411, 2.953152, 2.106989], [2.556955, 1.47701, 4.177141], [3.83615, 3.691734, 4.176628], [5.114701, 1.476823, 4.177423], [6.393595, 3.691932, 4.177423], [3.863364, 2.228018, 6.355382], [5.117372, 4.400024, 6.355382], [1.254922, 2.228739, 6.358475], [2.557368, 4.430039, 6.248462], [5.113608, 2.954193, 8.430302], [3.842671, 0.734701, 8.376548], [2.559673, 2.961569, 8.368753], [1.272648, 0.732376, 8.368753], [1.285815, 3.68651, 10.437092], [0.007902, 1.473098, 10.437092], [3.830809, 3.694817, 10.446902], [2.551168, 1.48035, 10.430135]]}}], "run_times": ["r²SCAN equation of state in the DFT code (1 atoms): 16 s on 16 vCPUs (Intel Xeon).", "vibrations with the learned potential PET-OMat (108 atoms): 66 s on 16 vCPUs (Intel Xeon).", "search for sites, and vibrations, with the learned potential PET-OMat (108 atoms): 82 s on 16 vCPUs (AMD EPYC).", "r²SCAN relaxation, 4 runs (24 to 108 atoms): 39 to 236 s each on 16 vCPUs (AMD EPYC).", "r²SCAN relaxation, 4 runs (24 atoms): 69 to 1,236 s each on 60 vCPUs (AMD EPYC).", "search for states of lower symmetry with the learned potential PET-OMat (24 atoms): 14 s on 16 vCPUs (AMD EPYC)."]}